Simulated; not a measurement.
{"formula": "Rb3Ge2Cl7", "space_group": "I4/mmm", "property": "Bader charges", "method": {"name": "r²SCAN+rVV10, with Bader's analysis of the density", "program": "our DFT code", "known_error": "In our tests on over 100 crystals, our DFT code's and VASP's mean charges of an element differed by 0.01 e in the median, and by about 0.3 e at most, in perchlorates, where our DFT code's match a calculation with all the electrons."}, "notes": ["Sites are numbered by element in the order of the structure's list, and are given only where an element's atoms differ by 0.05 e or more.", "A Bader charge is not an oxidation state: in a salt it's usually smaller, and in an alloy it also counts how the atoms share the space.", "Our own script averages the atoms' charges, and gives any maximum of the density on a bond between two like atoms of a non-metal or metalloid to those atoms.", "The remaining notes are on the crystal's structure and ground state.", "The gap of a halide in r²SCAN+rVV10 is typically 25 to 35% too narrow, by our tests."], "structure": {"cell": {"a": 5.173, "c": 26.547}, "sites": [["Rb", "2a", 0, 0, 0], ["Rb", "4e", 0, 0, 0.1809], ["Ge", "4e", 0, 0, 0.3999], ["Cl", "2b", 0, 0, 0.5], ["Cl", "4e", 0, 0, 0.3023], ["Cl", "8g", 0, 0.5, 0.0971]], "relaxed_in": "r²SCAN+rVV10", "starting_structure": "a calculated one from the Alexandria database"}, "values": {"mean_charges_e": {"Rb": 0.88, "Ge": 1.17, "Cl": -0.71}, "charges_of_unlike_sites_e": {"Cl1": -0.71, "Cl2": -0.76, "Cl3": -0.69}, "mean_basin_volumes_Å3": {"Rb": 29.3, "Ge": 15.1, "Cl": 32.7}}, "ground_state": {"method": "r²SCAN+rVV10", "program": "our DFT code", "energy_above_hull_meV_per_atom": 38, "magnetic_order": "none"}, "notes_on_the_results": {"notes": ["The basins leave out 2% of the cell, where the density is under 0.001 electrons per bohr³."]}, "run_times": {"this_property": ["Our DFT code, r²SCAN+rVV10 single point with Bader charges (12 atoms, 100 k-points): 28 s on 4 vCPUs (Intel Xeon)."]}}